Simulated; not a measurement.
{"formula": "HgCd4Te5", "space_group": "R3m", "property": "a calculation that gave no result", "of": {"calculation": "a switching path"}, "method": {"name": "a switching path, for the crystal as relaxed in r²SCAN+rVV10", "program": "The DFT code for the ground state"}, "notes": ["The remaining notes are on the crystal's structure and ground state.", "The ground state's two gaps alone don't show whether spin–orbit coupling has inverted the bands.", "Without spin–orbit coupling, a narrow gap in r²SCAN+rVV10 of a compound of Sb, Te, Hg or Tl can be too wide as well as too narrow.", "With spin–orbit coupling a gap in r²SCAN+rVV10 is usually too narrow, unless the bands are inverted, so it needn't be nearer the real one than the gap without."], "structure": {"cell": {"a": 4.61, "c": 56.435}, "sites": [["Hg", "3a", 0, 0, 0], ["Cd", "3a", 0, 0, 0.2], ["Cd", "3a", 0, 0, 0.3999], ["Cd", "3a", 0, 0, 0.5999], ["Cd", "3a", 0, 0, 0.8], ["Te", "3a", 0, 0, 0.0501], ["Te", "3a", 0, 0, 0.25], ["Te", "3a", 0, 0, 0.45], ["Te", "3a", 0, 0, 0.6499], ["Te", "3a", 0, 0, 0.85]], "relaxed_in": "r²SCAN+rVV10", "starting_structure": "a calculated one from the Alexandria database"}, "ground_state": {"method": "r²SCAN+rVV10", "program": "dft", "energy_above_hull_meV_per_atom": 2, "magnetic_order": "none"}, "notes_on_the_results": {"notes": ["The polarisation would be the change from a reference, a non-polar structure halfway to the reversed crystal, and each one that DFT was given couldn't be relaxed, or changed too far as it relaxed. The search found only far references, which take a large shear, or a shift of over 1.2 Å for some atom or 0.56 Å as a root mean square. A real crystal may well not switch by so long a route."]}, "run_times": {"this_calculation": ["The learned potential PET-OMat, screening of polarisation-switching paths (10 atoms, 2 paths): 13 s on 4 vCPUs (Intel Xeon).", "r²SCAN+rVV10 relaxation, 5 runs (10 atoms): from 20 s (144 k-points, 5 steps) to 74 s (70 k-points, 23 steps) on 16 vCPUs (AMD EPYC), summing to 3.1 min.", "r²SCAN+rVV10 single point (10 atoms, 126 k-points): 14 s on 16 vCPUs (AMD EPYC).", "Together these used 54 vCPU-minutes."]}}